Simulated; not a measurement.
{"formula": "AgNiTe2", "space_group": "R-3m", "property": "plasma frequency and Fermi velocity", "method": {"name": "r²SCAN", "program": "The DFT code and BoltzTraP2 26.3.1", "known_error": "In our tests on 28 metals, its plasma frequencies missed the measured ones by 13% in the median and were mostly too high, most of all in the magnets Fe and FeSn, at 1.7 and 2.6 times the measured."}, "notes": ["BoltzTraP2 interpolated the bands from 290 irreducible k-points. The sums over the Fermi surface are at 300 K, without spin–orbit coupling. The plasma frequency is Drude's, unscreened. All electrons are taken to have one mean free path λ, which isn't calculated. Correlations that make electrons heavier are left out.", "These are the figures of the magnetic order that is given, and can change much with that order."], "caution": "The crystal's structure or ground state is in some doubt; see the notes after the results.", "structure": {"cell": {"a": 3.831, "c": 20.59}, "sites": [["Ag", "3a", 0, 0, 0], ["Ni", "3b", 0, 0, 0.5], ["Te", "6c", 0, 0, 0.2359]], "relaxed_in": "r²SCAN", "starting_structure": "a calculated one from the Alexandria database"}, "values": {"plasma_frequency_eV": 5.38, "rms_fermi_velocity_1e5_m_per_s": 6.88, "resistivity_times_mean_free_path_1e-16_ohm_m2": 12.6, "lowest_plasma_frequency_eV": 4.58, "highest_plasma_frequency_eV": 5.74, "resistivity_times_mean_free_path_along_best_axis_1e-16_ohm_m2": 11.1, "resistivity_times_mean_free_path_along_worst_axis_1e-16_ohm_m2": 17.4, "spin_polarisation_of_current_percent": 39}, "ground_state": {"method": "r²SCAN", "program": "dft", "energy_above_hull_meV_per_atom": 88, "magnetic_order": "ferromagnetic", "kind_of_order_is_decided_in_this_method": false}, "notes_on_the_results": {"notes": ["The plasma frequency is 5.74 eV in the ab plane and 4.58 along c, with a root mean square of 5.38.", "The resistivity times λ is 11.1 × 10⁻¹⁶ Ω m² in the ab plane and 17.4 along c, with a harmonic mean of 12.6.", "The mean plasma frequency is 4.50 eV for the majority spin and 2.96 eV for the minority spin, which add in squares. In these sums the two spins have 0.26 and 0.25 states per eV and atom, with root-mean-square velocities of 8.00 and 5.44 × 10⁵ m/s. With one relaxation time, the current's spin polarisation is 39%, in favour of the majority spin.", "The remaining notes are on the crystal's structure and ground state.", "The magnetic order is undecided, since the lowest states are too close to rank with confidence. DFT often gives a metal weak moments that the real one lacks, so this one's may not be real."]}, "run_times": {"this_property": ["r²SCAN single point with band energies, 3 runs (4 atoms, 3,136 k-points, spin-polarised): from 11 s (bands at 98 k-points) to 14 s (bands at 290 k-points) on 16 vCPUs (AMD EPYC), summing to 38 s.", "BoltzTraP2, band interpolation and Boltzmann transport, 2 runs (4 atoms, 8 bands): 16 s (290 irreducible k-points) and 18 s (98 irreducible k-points) on 4 vCPUs (Intel Xeon).", "Together these used 12 vCPU-minutes."]}}